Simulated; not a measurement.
{"material": "amorphous SiO₂/largely crystalline HfO₂ with an oxide layer of 50% Ce and 50% Sn", "family": "dipole layers between amorphous silica and largely crystalline hafnia", "design": {"dopant": "Sn", "codopant": "Ce", "share": 50}, "added_cations_1e14_per_cm2": {"Ce": 3.63, "Sn": 3.63}, "method": "Learned potentials made this structure. NEP89 quenched the two films, and PET-MAD relaxed them, and then, with every mass set to 25 u, melted the middle of the stack at 5000 K, held it at 3200 K for 4.5 ps, cooled it to 1400 K in 9 ps and then to 100 K, and relaxed it. r²SCAN at 500 eV (PAW, Γ point, dipole correction) then relaxed it for up to 12 steps, towards 0.12 eV/Å. Atoms tagged 0 stayed where the potentials put them, and those tagged 2 moved as one body. The undoped stacks' and crystalline oxides' values were calculated beforehand in the DFT code, with the same PAW files. A threshold shift is the vacuum step of a blank, which is the same stack with a layer of HfO₂, less this stack's.", "check_against_measurements": "This method missed its check: for six elements, differences between mean shifts were 0.32 V off, where 0.25 was allowed and predicting no change gives 0.44. That supports a large change's direction, and not its size. The other quantities are unchecked. No measured shift was compared for Ce. No measured shift was compared for Sn.", "limits": "There is no silicon channel, gate metal or fixed charge, and the layer was put at the interface by hand. The potentials have no explicit long-range electrostatics. PET-MAD's energies favour large dipoles more than r²SCAN's do, so it probably exaggerates differences between layers. The slab's free faces can set its gap. The melt's height is fixed by an assumed volume for each oxide, which the added thickness mostly repeats.", "note": "This is one small glass. Its step scatters from glass to glass by 0.6 to 1.2 V, depending on the layer, so only the mean of many is a prediction. A state's shares are as the DFT code divides it among the atoms, and another division would give other shares.", "zero_of_the_shifts": "The blank only adds HfO₂ to HfO₂, which should shift nothing, yet its vacuum step lies 0.26 ± 0.05 V from that of the stack with no layer, for an unknown cause. So the zero of these shifts is unsure by about that much, and those from the blank were mostly more negative than the measured ones.", "threshold_shift_of_all_cells_V": {"mean": -0.331, "standard_error": 0.055, "cells": 119, "mean_from_the_stack_with_no_layer": -0.073}, "r2SCAN": {"vacuum_step_hafnia_less_silica_eV": -1.005, "slab_gap_eV": 1.028, "highest_filled_state_shares": {"O": 0.94, "Si": 0.0, "Hf": 0.06, "Ce": 0.0, "Sn": 0.0}, "lowest_empty_state_shares": {"O": 0.04, "Si": 0.0, "Hf": 0.0, "Ce": 0.95, "Sn": 0.0}, "threshold_shift_V": 0.458, "largest_force_left_eV_per_angstrom": 0.059, "dopants": {"Ce": {"effective_coordination_number": 4.49, "oxygen_bond_angstrom": 2.205, "share_of_its_oxygens_on_Si": 0.44, "share_of_its_oxygens_on_Hf": 0.39}, "Sn": {"effective_coordination_number": 4.78, "oxygen_bond_angstrom": 2.002, "share_of_its_oxygens_on_Si": 0.59, "share_of_its_oxygens_on_Hf": 0.18}}, "Si_O_Si_bridges": 37, "oxygens_on_one_Si": 21, "O_O_bonds": 0}, "structure_from_the_learned_potentials": {"cell_angstrom": [10.5, 10.5, 30.0], "elements": "O O Si Si O O O O O Si O O O Si Si Si O O Si O Si O O Si O Si O Si O O O O O O O Si Si O Si O Si Si Si O O O Si Si O Si O O O O Si O O Si O O O O O O Si O O O O O Si O Hf O O O O Hf Hf Hf O O O O O Hf O Hf O Hf O O O O Hf Hf O O Hf O O O Hf Hf Hf O O O O Hf O O Hf O O Hf Hf O O O O O O O O Hf O Hf O O O O Hf O O O Hf Hf O Hf O O Hf O O Ce Sn O O Sn Sn Sn O Ce O O O O O Ce O O O O O Ce O O", "tags": "010111000101001111101011001110110110000000100001010000011011101101010011221212221111212121112222121211121222112221121122122111121112122122211212111111111111111111111111", "positions_angstrom": [[4.548, 9.423, 6.534], [10.027, 3.614, 9.562], [1.286, 8.733, 9.144], [9.392, 4.544, 10.953], [4.663, 3.186, 11.046], [4.897, 9.003, 9.646], [8.358, 1.677, 8.705], [8.595, 7.397, 7.998], [8.01, 4.345, 7.81], [4.422, 7.472, 10.132], [7.079, 8.586, 6.045], [10.379, 1.702, 11.279], [4.397, 6.359, 8.921], [4.321, 5.8, 7.425], [5.118, 10.32, 10.559], [8.904, 1.567, 17.406], [8.746, 8.478, 10.431], [5.194, 4.652, 13.962], [5.11, 4.833, 15.598], [0.946, 1.65, 8.687], [9.343, 7.315, 9.467], [2.76, 8.645, 8.456], [6.178, 0.983, 10.05], [1.045, 6.528, 15.395], [8.089, 6.135, 5.819], [7.242, 4.876, 6.465], [8.653, 10.406, 12.336], [3.625, 2.253, 10.189], [3.764, 0.722, 10.744], [6.336, 0.711, 5.563], [3.021, 7.488, 10.932], [10.217, 7.278, 15.891], [6.229, 2.314, 7.602], [4.664, 8.086, 13.517], [0.719, 5.079, 14.625], [0.662, 1.818, 7.076], [0.393, 9.435, 6.469], [3.767, 2.085, 8.536], [6.037, 2.273, 6.004], [2.039, 2.406, 6.5], [8.977, 3.139, 8.274], [6.831, 1.205, 8.603], [0.691, 2.333, 10.108], [0.237, 0.528, 6.17], [6.647, 10.227, 7.982], [4.456, 2.57, 5.864], [3.451, 2.866, 7.119], [8.758, 8.824, 12.069], [1.895, 8.942, 6.027], [0.532, 3.902, 13.46], [9.952, 2.892, 6.991], [6.951, 3.549, 5.493], [3.434, 4.455, 7.401], [9.718, 8.455, 5.876], [8.378, 7.651, 6.411], [4.451, 1.785, 14.135], [0.115, 4.65, 12.011], [3.227, 8.516, 6.882], [10.128, 8.151, 12.611], [8.203, 3.586, 11.435], [2.151, 2.886, 10.49], [3.613, 6.975, 6.554], [5.668, 9.794, 11.964], [5.592, 7.158, 11.237], [6.135, 9.835, 6.484], [8.984, 5.894, 10.209], [0.512, 7.299, 9.32], [6.406, 4.11, 16.295], [0.296, 9.447, 8.082], [5.799, 5.492, 6.859], [5.869, 8.23, 12.45], [1.288, 9.57, 10.49], [1.486, 0.12, 22.977], [5.32, 8.874, 22.498], [6.751, 4.906, 19.105], [0.117, 0.124, 24.45], [1.162, 7.07, 20.781], [9.322, 1.869, 24.078], [1.485, 7.12, 22.976], [9.322, 8.868, 24.08], [1.95, 3.124, 13.357], [9.678, 5.576, 18.453], [7.808, 8.692, 18.077], [5.368, 1.45, 17.87], [5.366, 7.123, 24.456], [6.029, 7.629, 17.45], [8.177, 0.119, 24.506], [5.248, 5.5, 20.228], [2.597, 1.87, 22.694], [0.285, 5.15, 20.24], [3.836, 7.027, 20.583], [2.177, 1.937, 18.476], [0.118, 7.122, 24.451], [8.177, 3.62, 24.505], [4.07, 8.868, 24.081], [6.734, 7.12, 22.982], [4.361, 3.384, 20.128], [0.07, 5.376, 22.493], [0.436, 8.996, 20.303], [7.845, 1.87, 22.694], [0.62, 8.483, 18.264], [9.282, 10.313, 20.408], [9.408, 7.447, 17.74], [1.485, 3.62, 22.977], [4.308, 9.019, 20.578], [8.177, 7.119, 24.507], [5.366, 0.122, 24.455], [7.846, 5.371, 22.693], [2.57, 9.018, 19.58], [5.726, 1.846, 19.854], [7.848, 8.869, 22.694], [5.366, 3.622, 24.456], [4.069, 5.369, 24.082], [2.085, 7.479, 14.531], [1.558, 3.617, 20.958], [4.07, 1.868, 24.083], [7.912, 4.575, 17.599], [6.605, 7.177, 20.877], [0.071, 8.874, 22.494], [5.319, 5.374, 22.499], [9.282, 7.755, 19.963], [0.117, 3.621, 24.449], [2.925, 3.621, 24.505], [3.249, 10.322, 15.561], [1.641, 1.876, 15.949], [8.752, 1.874, 20.692], [6.985, 3.071, 20.889], [6.735, 0.119, 22.983], [4.154, 0.629, 20.406], [1.874, 5.147, 18.987], [9.622, 3.522, 20.257], [2.925, 0.119, 24.505], [2.664, 7.06, 18.698], [0.07, 1.875, 22.492], [2.599, 8.87, 22.69], [1.422, 0.337, 20.9], [9.322, 5.37, 24.079], [6.734, 3.62, 22.982], [5.319, 1.875, 22.498], [2.624, 2.011, 20.378], [5.656, 9.079, 16.112], [2.924, 7.12, 24.504], [7.639, 8.91, 20.087], [2.597, 5.37, 22.692], [7.451, 8.105, 12.794], [5.797, 0.878, 15.986], [8.756, 1.858, 12.492], [9.838, 2.871, 13.827], [6.962, 1.978, 13.352], [5.388, 3.039, 12.884], [2.506, 1.382, 14.225], [3.879, 8.257, 15.314], [4.63, 6.342, 18.426], [1.771, 10.456, 17.366], [7.66, 6.468, 16.957], [5.609, 8.868, 19.139], [6.769, 0.218, 20.865], [10.197, 0.58, 17.565], [9.318, 3.12, 17.122], [1.868, 3.8, 17.053], [7.86, 0.998, 16.284], [1.86, 10.402, 13.157], [5.036, 6.476, 15.851], [7.978, 1.703, 18.812], [3.771, 4.067, 16.204], [1.714, 8.538, 12.315], [3.185, 8.347, 17.194], [1.86, 6.057, 16.731]]}, "structure_after_r2SCAN": {"cell_angstrom": [10.5, 10.5, 30.0], "elements": "O O Si Si O O O O O Si O O O Si Si Si O O Si O Si O O Si O Si O Si O O O O O O O Si Si O Si O Si Si Si O O O Si Si O Si O O O O Si O O Si O O O O O O Si O O O O O Si O Hf O O O O Hf Hf Hf O O O O O Hf O Hf O Hf O O O O Hf Hf O O Hf O O O Hf Hf Hf O O O O Hf O O Hf O O Hf Hf O O O O O O O O Hf O Hf O O O O Hf O O O Hf Hf O Hf O O Hf O O Ce Sn O O Sn Sn Sn O Ce O O O O O Ce O O O O O Ce O O", "tags": "010111000101001111101011001110110110000000100001010000011011101101010011221212221111212121112222121211121222112221121122122111121112122122211212111111111111111111111111", "positions_angstrom": [[4.548, 9.423, 6.534], [10.029, 3.602, 9.56], [1.286, 8.733, 9.144], [9.395, 4.514, 10.958], [4.689, 3.183, 10.976], [4.882, 9.016, 9.633], [8.358, 1.677, 8.705], [8.595, 7.397, 7.998], [8.01, 4.345, 7.81], [4.436, 7.475, 10.108], [7.079, 8.586, 6.045], [10.376, 1.654, 11.242], [4.397, 6.359, 8.921], [4.321, 5.8, 7.425], [5.114, 10.32, 10.556], [8.967, 1.281, 17.253], [8.74, 8.462, 10.424], [5.226, 4.558, 13.819], [5.186, 4.68, 15.458], [0.946, 1.65, 8.687], [9.344, 7.299, 9.467], [2.76, 8.645, 8.456], [6.183, 0.98, 10.054], [1.174, 6.349, 15.337], [8.089, 6.135, 5.819], [7.242, 4.876, 6.465], [8.706, 10.339, 12.382], [3.616, 2.254, 10.174], [3.766, 0.73, 10.759], [6.336, 0.711, 5.563], [3.051, 7.448, 10.914], [10.332, 7.086, 15.792], [6.229, 2.314, 7.602], [4.69, 7.994, 13.428], [0.837, 4.912, 14.577], [0.662, 1.818, 7.076], [0.393, 9.435, 6.469], [3.767, 2.085, 8.536], [6.037, 2.273, 6.004], [2.039, 2.406, 6.5], [8.977, 3.139, 8.274], [6.831, 1.205, 8.603], [0.691, 2.329, 10.1], [0.237, 0.528, 6.17], [6.647, 10.227, 7.982], [4.456, 2.57, 5.864], [3.451, 2.866, 7.119], [8.774, 8.766, 12.066], [1.895, 8.942, 6.027], [0.589, 3.773, 13.406], [9.952, 2.892, 6.991], [6.951, 3.549, 5.493], [3.434, 4.455, 7.401], [9.718, 8.455, 5.876], [8.378, 7.651, 6.411], [4.48, 1.628, 13.95], [0.145, 4.566, 11.992], [3.227, 8.516, 6.882], [10.106, 8.019, 12.59], [8.216, 3.546, 11.44], [2.147, 2.893, 10.477], [3.613, 6.975, 6.554], [5.676, 9.767, 11.949], [5.647, 7.151, 11.156], [6.135, 9.835, 6.484], [9.008, 5.875, 10.221], [0.512, 7.299, 9.32], [6.495, 3.95, 16.1], [0.296, 9.447, 8.082], [5.799, 5.492, 6.859], [5.9, 8.189, 12.39], [1.298, 9.54, 10.505], [1.664, -0.258, 22.823], [5.498, 8.496, 22.344], [6.882, 4.492, 18.945], [0.295, -0.254, 24.296], [1.327, 6.69, 20.59], [9.5, 1.492, 23.923], [1.663, 6.742, 22.822], [9.5, 8.49, 23.926], [1.983, 2.969, 13.267], [9.842, 5.271, 18.285], [7.944, 8.45, 17.982], [5.507, 1.229, 17.657], [5.544, 6.745, 24.302], [6.151, 7.42, 17.333], [8.355, -0.258, 24.352], [5.431, 5.17, 20.098], [2.775, 1.492, 22.539], [0.436, 4.779, 20.087], [4.011, 6.675, 20.455], [2.296, 1.611, 18.353], [0.296, 6.745, 24.296], [8.355, 3.243, 24.35], [4.248, 8.491, 23.927], [6.912, 6.742, 22.828], [4.535, 3.016, 19.986], [0.248, 4.998, 22.339], [0.6, 8.654, 20.17], [8.023, 1.492, 22.54], [0.679, 8.351, 18.108], [9.455, 9.964, 20.288], [9.529, 7.18, 17.641], [1.663, 3.242, 22.822], [4.41, 8.689, 20.478], [8.355, 6.741, 24.353], [5.544, -0.256, 24.301], [8.024, 4.993, 22.539], [2.698, 8.636, 19.457], [5.92, 1.516, 19.665], [8.026, 8.492, 22.54], [5.544, 3.244, 24.302], [4.247, 4.992, 23.928], [2.185, 7.309, 14.465], [1.74, 3.267, 20.802], [4.248, 1.491, 23.929], [8.013, 4.328, 17.414], [6.799, 6.775, 20.717], [0.249, 8.497, 22.34], [5.497, 4.997, 22.345], [9.437, 7.421, 19.818], [0.295, 3.244, 24.294], [3.103, 3.243, 24.35], [3.355, 10.137, 15.443], [1.715, 1.695, 15.844], [8.925, 1.501, 20.55], [7.173, 2.702, 20.747], [6.913, -0.259, 22.829], [4.343, 0.282, 20.191], [2.045, 4.772, 18.83], [9.823, 3.123, 20.049], [3.103, -0.258, 24.351], [2.855, 6.715, 18.57], [0.248, 1.497, 22.337], [2.777, 8.493, 22.536], [1.62, -0.025, 20.744], [9.5, 4.992, 23.924], [6.912, 3.243, 22.828], [5.497, 1.498, 22.344], [2.821, 1.667, 20.247], [5.77, 8.886, 16.003], [3.102, 6.742, 24.349], [7.786, 8.572, 19.988], [2.775, 4.993, 22.538], [7.459, 8.071, 12.787], [5.892, 0.654, 15.758], [8.79, 1.797, 12.482], [9.873, 2.788, 13.816], [6.992, 1.9, 13.324], [5.432, 2.942, 12.78], [2.555, 1.233, 14.114], [3.974, 8.083, 15.233], [4.807, 6.034, 18.283], [1.859, 10.198, 17.248], [7.774, 6.248, 16.866], [5.738, 8.529, 19.064], [6.948, -0.12, 20.72], [10.305, 0.357, 17.376], [9.346, 2.835, 16.969], [1.985, 3.55, 16.947], [7.947, 0.728, 16.104], [1.729, 10.274, 13.196], [5.119, 6.314, 15.724], [8.089, 1.312, 18.677], [3.862, 3.883, 16.044], [1.683, 8.41, 12.298], [3.332, 8.118, 17.115], [1.984, 5.873, 16.668]]}, "run_times": ["melt and quench of 2 cells with the learned potential PET-MAD, 64 runs (168 atoms): 2,200 to 5,643 s each on 4 vCPUs (AMD EPYC, Intel Xeon).", "r²SCAN relaxation, 127 runs (168 atoms): 482 to 7,716 s each on 16 vCPUs (AMD EPYC, Intel Xeon).", "HSE06 single point, 4 runs (168 atoms): 494 to 1,278 s each on 16 vCPUs (AMD EPYC, Intel Xeon)."]}